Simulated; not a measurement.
{"formula": "K2VBr2F4", "space_group": "Fmmm", "property": "orbital make-up of the electronic states", "method": {"name": "r²SCAN+U (U = 1 eV on V), with Löwdin's projections of the states", "program": "our DFT code", "known_error": "In our tests on eleven compounds of Cr to Ni, VASP's U, which acts on other orbitals than our DFT code's, gave the d states 1 to 9 points more of the valence edge, in one made the lowest empty state another band's, and moved the d states' centre up by up to 0.4 eV and the anion's p down by up to 0.6 in the five where those were compared, while another choice of orbitals often changes a share by 10 to 60% of itself."}, "notes": ["Our DFT code projects the states on free atoms' orbitals, made orthogonal by Löwdin's method, and our own script averages over energy, so counts and shares are approximate.", "A shell's centre is the mean energy of the middle 80% of its filled states, over all its element's atoms, and its marks are the means around their 10% and 90% points. Its count includes its share of the bonds, so a formally empty shell has one too.", "What a shell has below the lowest energy that is counted, as in the 2s bands of N, O and F, is left out, so its count can be short.", "Energies are from the valence-band top, and states are counted down to −12 eV, or −17 for K 3p. A shell may have gaps between its marks, so its centre is a mean and needn't be a level. Weight in a distant band can pull a mark far out, and the centre too.", "The U lowers the filled states of the shell that it acts on and raises the empty ones, so these figures depend on its size.", "The shares of the highest filled and the lowest empty state are means over any states that are degenerate with them. Those within 0.3 eV can differ, since a flatter band nearby can outweigh that state.", "The rest of the states lies in shells that aren't named, such as most elements' outer s, or in no orbital, as between the atoms. Most metals' empty p shells aren't projected on, so their neighbours' counts and shares take in part of that weight.", "These states are calculated without spin–orbit coupling, which would split Br 4p.", "The remaining notes are on the crystal's structure and ground state.", "In our tests on five chlorides and bromides, the gap in r²SCAN with a U was up to 1.5 eV too narrow. We have tested no fluoride, whose gap may be several eV too narrow.", "r²SCAN+U can choose the wrong magnetic order, or give one to a crystal that really has none.", "A U can give moments to a compound with one d electron that really has none, as it does the metal SrVO₃, and VO₂, whose ions really pair."], "caution": "The crystal's structure or ground state is in some doubt; see the notes after the results.", "structure": {"cell": {"a": 8.78, "b": 9.564, "c": 9.583}, "sites": [["K", "8f", 0.25, 0.25, 0.25], ["V", "4a", 0, 0, 0], ["Br", "8g", 0.2887, 0, 0], ["F", "16m", 0, 0.1328, 0.1372]], "relaxed_in": "r²SCAN+U (U = 1 eV on V)", "starting_structure": "a calculated one, made by putting other elements into a structure from the Materials Project or the Crystallography Open Database and relaxing it with the learned potential PET-OMat"}, "values": {"filled_shells": {"K 3p": {"electrons_per_atom": 6.0, "centre_eV": -11.57, "lower_mark_eV": -11.6, "upper_mark_eV": -11.5}, "V 3d": {"electrons_per_atom": 2.8, "centre_eV": -3.45, "lower_mark_eV": -5.6, "upper_mark_eV": -0.1}, "Br 4p": {"electrons_per_atom": 5.5, "centre_eV": -1.21, "lower_mark_eV": -2.8, "upper_mark_eV": -0.8}, "F 2p": {"electrons_per_atom": 5.6, "centre_eV": -4.01, "lower_mark_eV": -5.3, "upper_mark_eV": -2.7}}, "shares_within_0.3_eV_of_the_valence_band_top_percent": {"V 3d": 61, "Br 4p": 23, "F 2p": 14, "the rest": 2}, "shares_within_0.3_eV_of_the_conduction_band_bottom_percent": {"V 3d": 80, "F 2p": 13, "Br 4p": 5, "the rest": 2}, "shares_of_the_highest_filled_state_percent": {"V 3d": 53, "Br 4p": 35, "F 2p": 11, "the rest": 1}, "shares_of_the_lowest_empty_state_percent": {"V 3d": 82, "F 2p": 11, "Br 4p": 4, "the rest": 3}, "other_spins_edge_below_the_valence_band_top_eV": 0.72, "other_spins_edge_above_the_conduction_band_bottom_eV": 0.7, "top_and_bottom_have_opposite_spins": false}, "ground_state": {"method": "r²SCAN+U", "program": "our DFT code", "energy_above_hull_meV_per_atom": 8, "magnetic_order": "ferromagnetic", "kind_of_order_is_decided_in_this_method": false}, "notes_on_the_results": {"notes": ["The highest energy at which K 3p holds most of the states is −11.48 eV, and the next band begins 5.65 eV above that.", "The remaining notes are on the crystal's structure and ground state.", "The crystal's structure is within 0.1 Å of space group I4/mmm.", "The magnetic order is undecided, since the lowest states are too close to rank with confidence.", "The gap depends on the order: in r²SCAN+U and on the same k-points, another state, with opposed spins and no net moment, has a gap that is 0.08 eV wider.", "The electrons with a U may settle in several states, and this is the lowest that a search found in this cell."]}, "run_times": {"this_property": ["Our DFT code, r²SCAN+U single point with density of states (9 atoms, 6×6×6 k-mesh, 12×12×12 k-mesh for the density of states, spin-polarised): 58 s on 16 vCPUs (Intel Xeon)."]}}